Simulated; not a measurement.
{"film": "amorphous In–Ga–Zn oxide (In:Ga:Zn = 1:1:4)", "defect": "an oxygen vacancy", "method": "Plane-wave PAW DFT in VASP 6.6.1, with the potentials In_d, Ga_d_GW, Zn, O and H, at 450 eV, in a periodic amorphous cell of about 72 metal atoms, made self-consistent at the one k-point (¼, ¼, ¼). Each run begins with a rough one in PBEsol, which in a charged cell gives a BRMIX warning, as it starts from neutral atoms. Every run is a single point at a structure that r²SCAN relaxed in our DFT code, in a cell that a learned potential had quenched. A defect's structure is a minimum from a search about one site. It needn't be the lowest there, nor its charge the stable one. The cell has one defect for about 100 O, and a uniform background cancels any charge. Its O are matched to the perfect film's by the least movement, which also names any vacant site, and a distance from the defect is from the nearest of that site and its H. r²SCAN and LAK are meta-GGAs, and HSE06 is a screened hybrid. A shift is a core electron's binding energy, as XPS sees it, less its element's mean in the perfect cell. An initial-state shift has no hole, and is that of the depth of r²SCAN's 1s level, for the metals too. A shift with the hole comes from the cost in total energy of taking an electron from one atom's O 1s, In 3d, Ga 2p or Zn 2p shell and out of the cell, while the valence electrons relax, without spin, and the atoms and the other core electrons are held. That cost less the 1s level's depth is set against its mean over eight O, or two atoms of that metal, drawn at random from the perfect cell, and the difference is added to the initial-state shift. A defect's cell is aligned with the perfect one on the levels of the half of the atoms that lie furthest from the defect. The atoms described are any hydroxyl's O, the nearest metal to any H on metal and, where electrons are trapped, the nearby metal or pair of metals whose spheres gain most s electrons in r²SCAN. Beside an H, those must also match the metals that hold the electrons in our DFT code. If that leaves no O or no metal, the most changed one is added, which is that within 4 Å whose 1s level the defect moves most, up or down. In, Ga and Zn count as bonded to O within 2.65, 2.35 and 2.5 Å, and to H within 2.45, 2.2 and 2.25, and H to O within 1.3.", "film's_making": "The film is modelled by 6 cubic, periodic and stoichiometric cells of 156 atoms, with no surface and no hydrogen of their own. A learned potential cooled each from a melt, at 10 K/ps from 1,900 to 700 K, at no pressure. 2 more of this film's cells were dropped for beginning to crystallise. r²SCAN relaxed the cells to zero pressure, though a cube keeps a shear stress of about 1 GPa, and aged them: it put a vacancy (neutral, and +2) or a proton at each O, or a hydride beside each metal atom, relaxed, undid that and relaxed again, and kept any form that was over 0.04 eV lower with no O–O or metal–metal bond. A wider search can still find lower ones. A sputtered or ALD film isn't made so, and its structure may differ.", "known_errors": "An initial-state shift can have the wrong sign beside a defect: in our first 450 or so defects, r²SCAN's hole added 0.4 to 1.0 eV at a hydroxyl, and took 0.3 to 1.0 eV from a metal with trapped electrons, 0.2 ± 0.1 from a hydride's metal and 0.1 ± 0.2 from an O beside a vacancy. Beside a charged defect that was alone, with no free carriers, the shifts would be roughly 0.2 eV higher for each positive charge and lower for each negative one, which can be 100% of them, and that isn't added. The few drawn atoms leave the zero of the shifts with a hole unsure by about 0.04 eV, or 8% of a shift of 0.5 eV. In five defects' cells, a cutoff of 600 eV or four k-points moved r²SCAN's shifts by at most 0.01 eV, or 2% of their mean size. Between gases, such shifts were within about 5% of those of PySCF with all electrons, though each metal had only two or three gases. No larger cell was tried, and no second code has repeated a film.", "lab_check": "Against hydroxyls' measured O 1s shifts in eight crystalline hydroxides and oxyhydroxides, r²SCAN's were 14% (0.16 eV) off on average, mostly too small, which passes our bar of 25%. LAK's and HSE06's were 12% off. In amorphous InGaZnO₄, ZnGa₂O₄ and ZnAl₂O₄, seven separations of O 1s from a metal's line, less the same in that metal's own oxide, were 92% (0.23 eV) off in r²SCAN, which misses that bar, though the sources themselves scatter by 0.1 to 0.3 eV. The shifts of metal–metal bonds in GaSe and InSe had the right sign and were 33% too small, but are too few for a test. No shift at a vacancy or a hydride was checked.", "series": "XPS shifts: oxygen vacancies in amorphous In–Ga–Zn oxide (In:Ga:Zn = 1:1:4)", "cell": {"name": "cell 2, site 119", "atoms_with_no_defect": "In12 Ga12 Zn48 O84", "side_Å": 12.43, "film's_density_g/cm³": 5.7}, "charge": "+2", "metals_about_the_vacant_site_in_the_perfect_film": "In2Zn2", "atoms_within_4_Å_of_the_defect_or_described_below,_by_their_numbers_in_this_cell,_xyz_in_Å": "the vacant site: 0.00 0.00 0.00; O 94: 0.77 -2.24 -0.12; Zn 69: 1.40 -1.28 1.46; In 0: 0.57 -1.19 -2.03; In 2: 0.19 2.38 0.42; O 136: -0.40 1.97 -1.67; O 125: -1.62 -1.18 -2.01; Zn 51: -2.80 -0.65 -0.51; O 79: 0.02 -0.72 2.86; O 111: 2.23 2.09 0.19; O 114: -2.89 -0.28 1.34; O 103: 2.59 -0.45 -1.94; O 153: -1.82 2.54 1.00; O 113: 3.07 -0.22 1.32; Zn 45: -1.84 -1.38 2.55; O 139: 0.80 2.13 2.67; Ga 13: -2.21 2.04 -2.10; In 7: 3.73 0.55 -0.47; Ga 18: -2.98 1.44 1.91; O 154: -3.47 1.00 -1.30; Zn 61: -0.39 1.05 3.71", "atoms": [{"line": "O 1s of atom 136", "is": "the most changed O within 4 Å", "neighbours_(and_how_many_O_each_metal_has)": "Ga at 1.86 Å (4 O), Zn at 1.94 Å (4 O), In at 2.21 Å (5 O)", "from_the_defect_Å": 2.61, "in_the_perfect_film": "Ga at 1.82 Å (4 O), Zn at 1.88 Å (4 O), In at 2.21 Å (6 O)", "moved_from_there_Å": 0.29, "initial-state_shift_in_r²SCAN_eV": 0.64, "of_which_the_change_from_the_perfect_film_eV": 0.6, "shift_with_the_hole_eV": {"r²SCAN": 0.61, "LAK": 0.68, "HSE06": 0.65}}, {"line": "In 3d of atom 2", "is": "the most changed metal within 4 Å", "neighbours": "O at 2.04, 2.08, 2.09, 2.21 and 2.35 Å; nearest metal In at 3.12 Å", "from_the_defect_Å": 2.43, "in_the_perfect_film": "O at 2.12, 2.14, 2.15, 2.15, 2.21 and 2.51 Å; nearest metal In at 3.21 Å", "moved_from_there_Å": 0.28, "initial-state_shift_in_r²SCAN_eV": 0.23, "of_which_the_change_from_the_perfect_film_eV": 0.61, "shift_with_the_hole_eV": {"r²SCAN": 0.23, "LAK": 0.23, "HSE06": 0.27}}], "other_atoms_within_4_Å": {"columns": "the atom (and its neighbours), its distance from the defect in Å, its initial-state shift in r²SCAN, and the change in that from the perfect film, in eV", "rows": ["O 94 (InGaZn, was InGaZn2) 2.37 0.35 0.43", "Zn 69 (4 O, was 5 O) 2.39 0.18 0.50", "In 0 (5 O, was 6 O) 2.42 0.79 0.40", "O 125 (InZn3) 2.84 0.46 0.48", "Zn 51 (4 O) 2.92 0.09 0.03", "O 79 (InZn3) 2.95 0.12 0.31", "O 111 (In3Zn) 3.06 0.17 0.45", "O 114 (GaZn2) 3.20 -0.13 -0.02", "O 103 (In2Zn2) 3.27 0.33 0.19", "O 153 (In2Ga) 3.28 0.04 0.31", "O 113 (In3Zn) 3.35 -0.06 0.25", "Zn 45 (4 O) 3.43 -0.45 0.02", "O 139 (In2Zn2) 3.51 0.28 0.31", "Ga 13 (4 O) 3.67 -0.06 0.14", "In 7 (5 O) 3.80 0.28 0.16", "Ga 18 (4 O) 3.82 -0.19 0.01", "O 154 (GaZn3) 3.84 -0.11 -0.12", "Zn 61 (4 O) 3.88 0.30 0.19"]}, "initial-state_shifts_in_r²SCAN_of_the_cell's_83_O": {"mean_change_from_the_perfect_film_of_the_11_within_4_Å_eV": 0.29, "greatest_eV": {"here": 1.27, "at_the_same_sites_in_the_perfect_film": 1.3}, "number_over_+0.8_eV": {"here": 3, "at_the_same_sites_in_the_perfect_film": 3}}, "rough_addition_to_the_shifts_beside_the_defect_if_it_were_alone,_with_no_background_or_free_carriers,_as_a_point_charge_in_the_film's_calculated_static_permittivity_eV": 0.44, "mean_seconds_for_one_hole_on_16_vCPUs,_with_the_last_two_starting_from_r²SCAN's_orbitals": {"the start in PBEsol": 224, "r²SCAN": 402, "LAK": 474, "HSE06": 2952}, "run_times": ["r²SCAN ground state, with core levels and field gradients, in VASP, 2 runs (155 to 156 atoms): 510 to 633 s each on 16 vCPUs (AMD EPYC).", "single points with a core hole in r²SCAN, then LAK, then HSE06, in VASP, 2 runs (155 atoms): 3,678 to 4,429 s each on 16 vCPUs (Intel Xeon).", "LAK ground state, with core levels and field gradients, in VASP (155 atoms): 737 s on 16 vCPUs (AMD EPYC).", "HSE06 ground state, with core levels and field gradients, in VASP (155 atoms): 2,261 s on 16 vCPUs (Intel Xeon)."]}